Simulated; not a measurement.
{"formula": "TiNbNi", "space_group": "Fddd", "property": "electric field gradients and quadrupole couplings", "method": {"name": "r²SCAN", "program": "our DFT code", "known_error": "In our tests on 74 crystals, none a known magnet or with a U, 83 quadrupole couplings lay typically 10% from the measured ones, but small ones can be far off, and in four salts with nearly degenerate d orbitals Fe's Mössbauer splittings were mostly 1.6 to 3 times too large."}, "notes": ["The gradients are for atoms at rest. Vzz is the tensor's principal value of largest size. A coupling is the size of eQVzz/h, for the isotope's tabulated quadrupole moment Q (Stone, IAEA, INDC(NDS)-0833, 2021).", "The gradient at Ni is less sure than the known error says. In our repeats of gradients over 0.3 × 10²¹ V/m² that passed our other checks, our DFT code's and VASP's sizes differed by over a quarter at 17 of 48 sites of Ni and 12 of 44 of Ir, against 4% of all others.", "The gradients are those of the magnetic state, whose order, uneven filling of the orbitals or slight distortion can give a site a gradient or an asymmetry that the structure's symmetry forbids. Where it makes a site's atoms differ, the largest is given. An NQR line leaves out the hyperfine field of that order, which would split it."], "caution": "Some of these results are doubtful; see the notes after them.", "structure": {"origin_choice": 2, "cell": {"a": 4.757, "b": 8.422, "c": 18.104}, "sites": [["Ti", "16g", 0.125, 0.125, 0.0469], ["Nb", "16f", 0.125, 0.4531, 0.125], ["Ni", "16g", 0.125, 0.125, 0.5008]], "relaxed_in": "r²SCAN", "starting_structure": "a calculated one from the Alexandria database"}, "values": {"sites": {"Ti": {"Vzz_1e21_V_per_m2": -2.01, "asymmetry": 0.86, "isotope": "49Ti", "quadrupole_coupling_size_MHz": 12.0, "highest_NQR_line_MHz": 2.37}, "Nb": {"Vzz_1e21_V_per_m2": -11.6, "asymmetry": 0.67, "Vzz_axis": "at 22° to its shortest bond (to Ni)", "isotope": "93Nb", "quadrupole_coupling_size_MHz": 89.5, "highest_NQR_line_MHz": 14.4}, "Ni": {"Vzz_1e21_V_per_m2": 3.57, "asymmetry": 0.63, "isotope": "61Ni", "quadrupole_coupling_size_MHz": 14.0, "highest_NQR_line_MHz": 7.43}}}, "ground_state": {"method": "r²SCAN", "program": "our DFT code", "energy_above_hull_meV_per_atom": 32, "magnetic_order": "ferromagnetic", "kind_of_order_is_decided_in_this_method": false}, "notes_on_the_results": {"notes": ["By Löwdin's projections, Nb's d orbitals hold 4.52 electrons, and dxy + dx²−y² − (dxz + dyz)/2 − dz² is +0.02, with z along the axis of Vzz. These counts move charge from anions to cations, so they compare only between sites with like neighbours, and to about 0.03 electron. A positive imbalance makes Vzz more positive, but uneven p orbitals, which aren't counted, often outweigh it.", "At Ti and Ni, a coarser mesh of k-points may change the gradient by up to a quarter, or by 0.04 × 10²¹ V/m² where it is small.", "Where the asymmetry is near 1, Vzz's sign and axis say little.", "The remaining notes are on the crystal's structure and ground state.", "Another structure of this formula, one from Alexandria in space group Fmmm, lies 10 meV per atom below the crystal.", "The magnetic order is undecided, since the lowest states are too close to rank with confidence. DFT often gives a metal weak moments that the real one lacks, so this one's may not be real."]}, "run_times": {"this_property": ["Our DFT code, r²SCAN single point with electric field gradients, 2 runs (12 atoms, spin-polarised): 1.8 min (540 k-points) and 2.5 min (1,296 k-points) on 16 vCPUs (Intel Xeon).", "Our DFT code, r²SCAN single point (12 atoms, 540 k-points, spin-polarised): 34 s on 16 vCPUs (AMD EPYC).", "Together these used 78 vCPU-minutes."]}}